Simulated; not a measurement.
{"formula": "MnV2O5", "space_group": "Cmcm", "property": "Bader charges", "method": {"name": "r²SCAN+U (U = 1.7 eV on Mn and 1 eV on V), with Bader's analysis of the density", "program": "our DFT code", "known_error": "In our tests on over 100 crystals, our DFT code's and VASP's mean charges of an element differed by 0.01 e in the median, and by about 0.3 e at most, in perchlorates, where our DFT code's match a calculation with all the electrons."}, "notes": ["Sites are numbered by element in the order of the structure's list, and are given only where an element's atoms differ by 0.05 e or more.", "A Bader charge is not an oxidation state: in a salt it's usually smaller, and in an alloy it also counts how the atoms share the space.", "Our own script averages the atoms' charges, and gives any maximum of the density on a bond between two like atoms of a non-metal or metalloid to those atoms.", "The remaining notes are on the crystal's structure and ground state.", "In our tests on oxides, the gap in r²SCAN with a U missed measured ones by 0.5 eV on average, and was about as often too wide as too narrow.", "r²SCAN+U can choose the wrong magnetic order, or give one to a crystal that really has none."], "values": {"mean_charges_e": {"Mn": 1.63, "V": 2.18, "O": -1.2}, "charges_of_unlike_sites_e": {"O1": -1.29, "O2": -1.1, "O3": -1.25}, "mean_basin_volumes_Å3": {"Mn": 9.8, "V": 7.3, "O": 13.4}}, "structure": {"cell": {"a": 3.771, "b": 9.567, "c": 10.141}, "sites": [["Mn", "4c", 0, 0.1856, 0.25], ["V", "8f", 0, 0.1395, 0.5698], ["O", "4c", 0, 0.7813, 0.25], ["O", "8f", 0, 0.0354, 0.1117], ["O", "8f", 0, 0.3055, 0.0594]], "relaxed_in": "r²SCAN+U (U = 1.7 eV on Mn and 1 eV on V)", "starting_structure": "a calculated one from the Alexandria database"}, "ground_state": {"method": "r²SCAN+U", "program": "our DFT code", "energy_above_hull_meV_per_atom": 24, "magnetic_order": "antiferromagnetic"}, "run_times": {"this_property": ["Our DFT code, r²SCAN+U single point with Bader charges (32 atoms, 108 k-points, spin-polarised): 65 s on 16 vCPUs (AMD EPYC)."]}}